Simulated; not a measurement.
{"formula": "Sr2Ag3Ga", "space_group": "Pmm2", "property": "optical response and colour of a metal", "method": {"name": "r²SCAN", "program": "dft", "known_error": "In our tests on 21 metals, its reflectance near 633 nm missed the measured one by 4 percentage points in the median, but by 19 to 28 in copper, TiN and AuAl₂, and in an earlier test by 38 in VN."}, "notes": ["The spectrum is that of independent particles, without local fields or spin–orbit coupling. The free electrons' damping isn't calculated, but taken as 0.1 eV. The transitions between bands are smeared by 0.1 eV, and their lifetimes, which would smooth peaks and dips, are left out.", "r²SCAN puts the filled d bands of Ag too high, so any transitions from them begin too low, in a true metal by some tenths of an eV.", "The lowest plasmon is taken as the first energy at which ε₁ rises through zero with an ε₂ under 2, or under 5 if that zero is sharp. The strongest peak of energy loss can lie far higher. Over 8 eV ε₁ often grazes zero, so the plasmon can be many eV wide, and another zero could have counted. Its energy hasn't been tested against measurement."], "values": {"unscreened_plasma_energy_of_free_electrons_eV": 4.31, "least_unscreened_plasma_energy_over_polarisations_eV": 4.06, "polarisation_of_plasmon_and_onset": "along b", "lowest_plasmon_eV": 8.4, "interband_onset_eV": null, "reflectance_percent": {"450 nm": 64, "550 nm": 61, "633 nm": 58, "650 nm": 58}, "permittivity_at_633_nm": {"ε1": -9.6, "ε2": 9.5}, "dip_in_reflectance": {"wavelength_nm": 670, "reflectance_percent": 57}, "interband_ε2": {"0.5 eV": 59, "0.75 eV": 45, "1 eV": 32, "1.25 eV": 22, "1.5 eV": 12, "2 eV": 8.7, "3 eV": 5.3, "5 eV": 3.5}, "plasmonic_quality_−ε1/ε2_at_633_nm": 1.0, "colour_CIELAB": {"L*": 82, "a*": -2, "b*": -2, "C*": 3}, "sunlight_absorbed_by_an_opaque_piece_percent": 32, "daylight_through_a_10_nm_film_percent": 39, "width_of_hyperbolic_range_eV": 0.0, "absorption_of_a_small_sphere_in_water_um2_per_um3": {"400 to 700 nm": 31, "700 to 1350 nm": 9.1}, "mean_interband_ε2_from_800_to_2500_nm": 32}, "structure": {"cell": {"a": 4.126, "b": 4.724, "c": 8.081}, "sites": [["Sr", "1a", 0, 0, 0], ["Sr", "1b", 0, 0.5, 0.4973], ["Ag", "1c", 0.5, 0, 0.3346], ["Ag", "1c", 0.5, 0, 0.6792], ["Ag", "1d", 0.5, 0.5, 0.1509], ["Ga", "1d", 0.5, 0.5, 0.8238]], "relaxed_in": "r²SCAN", "starting_structure": "a calculated one from the Alexandria database"}, "ground_state": {"method": "r²SCAN", "program": "dft", "energy_above_hull_meV_per_atom": 49, "magnetic_order": "none"}, "notes_on_the_results": {"notes": ["A reflectance is a flat surface's at normal incidence, and the colour is that of its mirror reflection in daylight. They and ε are means over polarisations. The film is free-standing, and the sunlight is AM1.5G. The sphere is far smaller than the wavelength, and a value for a range is a mean over photon energy. The dip is the lowest clear local minimum from 390 to 750 nm, and its place is only rough.", "The crystal is so anisotropic that the film is calculated from the whole tensor of ε, and not from its mean. The film's value is the daylight that passes through flat grains which are much wider than the wavelength, averaged over all their orientations, for unpolarised light that falls face on. A single crystal 10 nm thick would pass 33 to 44%, depending on its orientation. A film whose grains are far smaller than its thickness would pass 40%, by Bruggeman's effective medium. We haven't tested either model of the grains against a measured film, and grains of a size between them can give a value outside both.", "The free electrons' plasma energy is 4.31 eV (4.1 along a, 4.7 along b and 4.1 along c). The plasmon is given for light polarised along b, where the crystal conducts best. That polarisation's ε₁ first rises through zero at 4.27 eV, but with an ε₂ of 3.0 that is too damped to count as a plasmon. With such a loss a zero counts only if its width is under a fifth of its energy, and this one's width is more than that energy. The lowest zero that is sharp, or has little loss, is the plasmon at 8.40 eV.", "Up to 8 eV, the mean ε₂ of the transitions between bands has a local peak of 3.8 at 5.3 eV. For light polarised along b, the ε₂ of the transitions between bands is already over 1 at 0.3 eV, the lowest energy that is looked at, so no onset is given. A clear window, in which it stays under 1 just above the plasmon, is looked for only where the plasmon lies under 5 eV.", "At 633 nm, by axis, ε is 2.1 + 4.7i along a, −15 + 13i along b and −15 + 11i along c. Depending on the polarisation, it reflects 23% along a, 74% along b and 77% along c, a contrast of 54 points.", "Between 0.5 and 5 eV, a small sphere of it in water absorbs with its most prominent peak at 3.28 eV, where its cross-section for each volume is 118 μm² per μm³ and ε is −2.9 + 1.9i for the polarisation that absorbs most. The sphere's plasmon needs ε₁ near −3.5 and a small ε₂.", "From 5.21 eV to 7.04 eV, ε₁ is negative for one polarisation and positive for another, and that is the widest of several such stretches. But to count as hyperbolic it has to be larger in size than ε₂ in both, and no such range is 0.05 eV wide. Within that stretch it comes nearest at 6.32 eV, where ε is 0.44 + 2.9i along a, −0.92 + 2.7i along b and −0.77 + 2.6i along c."]}, "run_times": {"this_property": ["r²SCAN single point with independent-particle optics (6 atoms, 392 k-points, 196-point k-mesh for the optics, 100 bands, k·p interpolation between the k-points): 84 s on 4 vCPUs (AMD EPYC)."]}}